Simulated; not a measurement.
{"formula": "MgGaTe3", "space_group": "P2_1/m", "property": "orbital make-up of the electronic states", "method": {"name": "r²SCAN+rVV10, with Löwdin's projections of the states", "program": "our DFT code", "known_error": "In our tests on 61 crystals, our DFT code and VASP agreed within 0.05 eV on a centre and 1 point on a share nine times in ten, but another choice of orbitals often changes a share by 10 to 60% of itself, and typically moves a centre by 0.1 eV, or by 0.3 for an early metal's d and 0.7 for a metal's p."}, "notes": ["Our DFT code projects the states on free atoms' orbitals, made orthogonal by Löwdin's method, and our own script averages over energy, so counts and shares are approximate.", "A shell's centre is the mean energy of the middle 80% of its filled states, over all its element's atoms, and its marks are the means around their 10% and 90% points. Its count includes its share of the bonds, so a formally empty shell has one too.", "Energies are from the Fermi level, and states are counted down to −17 eV. A shell may have gaps between its marks, so its centre is a mean and needn't be a level. Weight in a distant band can pull a mark far out, and the centre too.", "Densities of states are of both spins, and are converged to about 5%, except beside narrow peaks and in dips. Those at the Fermi level are averaged over about 0.1 eV, so beside a steep edge they take in its tail.", "The rest of the states lies in shells that aren't named, such as most elements' outer s, or in no orbital, as between the atoms. Most metals' empty p shells aren't projected on, so their neighbours' counts and shares take in part of that weight.", "These states are calculated without spin–orbit coupling, which would split Te 5p."], "structure": {"cell": {"a": 6.73, "b": 4.335, "c": 10.981, "beta": 99.09}, "sites": [["Mg", "2e", 0.1511, 0.25, 0.0958], ["Ga", "2e", 0.4664, 0.25, 0.6155], ["Te", "2e", 0.0776, 0.25, 0.8336], ["Te", "2e", 0.5627, 0.25, 0.8529], ["Te", "2e", 0.7501, 0.25, 0.4701]], "relaxed_in": "r²SCAN+rVV10", "starting_structure": "a calculated one from the Alexandria database"}, "values": {"filled_shells": {"Ga 4s": {"electrons_per_atom": 1.2, "centre_eV": -7.4, "lower_mark_eV": -12.7, "upper_mark_eV": -4.1}, "Ga 4p": {"electrons_per_atom": 1.8, "centre_eV": null, "lower_mark_eV": null, "upper_mark_eV": -2.2}, "Te 5s": {"electrons_per_atom": 1.8, "centre_eV": -11.36, "lower_mark_eV": -12.5, "upper_mark_eV": -7.5}, "Te 5p": {"electrons_per_atom": 4.5, "centre_eV": -2.86, "lower_mark_eV": -5.4, "upper_mark_eV": -1.3}}, "states_at_the_fermi_level_per_eV_per_atom": 0.16, "mean_states_per_eV_per_atom_in_ranges_from_the_fermi_level": {"−1.5 to 0 eV": 0.27, "−0.3 to 0 eV": 0.15, "0 to 0.3 eV": 0.16, "0 to 1.5 eV": 0.27}, "shares_at_the_fermi_level_percent": {"Te 5p": 67, "Ga 4s": 14, "Ga 4p": 10, "Te 5s": 4, "the rest": 5}, "states_at_the_fermi_level_per_eV_per_atom_of_its_element": {"Ga 4s": 0.11, "Ga 4p": 0.082, "Te 5s": 0.011, "Te 5p": 0.18}}, "ground_state": {"method": "r²SCAN+rVV10", "program": "our DFT code", "energy_above_hull_meV_per_atom": 106, "magnetic_order": "none"}, "notes_on_the_results": {"notes": ["Part of Ga 4p lies far down, among the s bands, which pull its lower mark down to −12.0 eV, and can pull its centre too, which comes out at −5.56 eV, so neither is given as a value.", "Within 1.5 eV of the Fermi level the density of states, per eV and atom and averaged over about 0.1 eV, is highest (0.74) at the lower end of that range. Within 1.5 eV of the Fermi level it is lowest (0.10) at −0.40 eV."]}, "run_times": {"this_property": ["Our DFT code, r²SCAN+rVV10 single point with density of states (10 atoms, 192 k-points, 900-point k-mesh for the density of states): 47 s on 16 vCPUs (AMD EPYC)."]}}